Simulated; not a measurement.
{"material": "amorphous Ga₀.₆Dy₀.₄O₁.₅ on GaN", "family": "amorphous insulators on GaN and silicon carbide", "design": {"channel": "GaN", "host": "Ga", "guest": "Dy", "share": 0.4, "nitrogen": 0}, "what": "one cell of amorphous Ga₀.₆Dy₀.₄O₁.₅", "formula": "Dy18Ga26O66", "method": "Quenched from the melt with the learned potential PET-MAD, which also gave the vibrations, and relaxed with its cell in r²SCAN (our DFT code). The gap with vibrations is from one snapshot, so its difference from the gap at rest is noisy. A gap is at Γ. It passes over one filled level for every 20 anions, and up to as many empty ones that are spread over fewer than ten atoms. The optical permittivity is from r²SCAN in VASP.", "check_against_measurements": {"summary": "Barriers for holes were compared with 18 photoemission values from three groups, mostly of simple oxides on GaN. A change of insulator within one group's values was 0.63 eV off, against 1.03 eV for predicting no change, but among the metal oxides alone it was hardly better than predicting no change. Barriers for electrons failed the same check (1.6 eV off, no better than no change), and oxynitrides, the interface's own dipole and the other properties are unchecked.", "properties": {"barrier for holes": {"bar": "missed, with an error in a change of 0.63 eV, where 0.5 was allowed and predicting no change gives 1.03", "least_change_taken_as_resolved": "0.65 eV"}}, "failed": {"barrier for electrons": "an error in a change of 1.63 eV, against a bar of 0.50 and 1.60 for predicting no change"}}, "known_limit": "Against 12 measured cases on GaN and SiC, ten of this method's conduction edges were within about 0.8 eV, as often high as low. MgO's was about 3 eV too low, and that of an oxide of Al and Ti 1.5 eV too high. So a change in the barrier for electrons between insulators was no better than predicting none. Where our DFT code holds a lanthanide's 4f shell in the core, it uses pslibrary's PAW files with an added f projector. That projector was set by agreement with VASP, so a repeat in VASP isn't wholly independent.", "caveats": ["The learned potential treated Dy as Y. DFT has Dy with its 4f shell in the core, so the edges leave out any 4f levels.", "By our own rule, a cell is partly crystallised if its cations' strongest Bragg peak is over half a perfect crystal's. Glassy ones have 0.15 to 0.4 of it, and some lie between.", "The hybrid's gaps of these glasses can miss those of real films by about 2 eV either way. Silica's is 9.9 eV against a measured 8.9 (Afanas'ev and Stesmans, 2000), and MgO's barriers on GaN are 2.3 eV for holes and 0.1 for electrons, against a measured 1.2 and 2.8 (Supardan and colleagues, 2019)."], "quench_ps": 13.8, "partly_crystallised": false, "density_g_cm3": 6.486, "optical_permittivity_zz": 3.537, "gap_ev": {"r2scan": 3.288, "hse06": 4.372, "dielectric_dependent_pbe0": 5.42, "dielectric_dependent_pbe0_with_vibrations": 5.215}, "cations": {"Dy": {"anions_around": 6.556, "median_bond_angstrom": 2.305}, "Ga": {"anions_around": 4.423, "median_bond_angstrom": 1.884}}, "largest_force_left_ev_angstrom": 0.058, "structure_from_learned_potential": {"lattice_angstrom": [[11.453, 0.0, 0.0], [0.0, 11.453, 0.0], [0.0, 0.0, 11.453]], "sites_fractional": [["O", 0.3083, 0.8951, 0.5887], ["Ga", 0.3216, 0.5781, 0.8429], ["O", 0.9159, 0.4413, 0.1715], ["O", 0.4382, 0.3951, 0.1424], ["O", 0.4315, 0.0543, 0.4321], ["Ga", 0.3372, 0.1708, 0.3676], ["Ga", 0.1349, 0.4732, 0.7139], ["Ga", 0.5829, 0.0197, 0.0136], ["Ga", 0.0466, 0.1406, 0.9779], ["O", 0.2728, 0.8166, 0.8476], ["Ga", 0.4316, 0.8126, 0.8074], ["O", 0.4125, 0.6632, 0.7301], ["O", 0.6918, 0.9849, 0.1356], ["O", 0.7323, 0.7833, 0.8704], ["O", 0.9669, 0.436, 0.7124], ["O", 0.5888, 0.7988, 0.3126], ["Dy", 0.8462, 0.0339, 0.2437], ["O", 0.8168, 0.2228, 0.1744], ["Ga", 0.7325, 0.7804, 0.3943], ["O", 0.7067, 0.0278, 0.8915], ["Dy", 0.4553, 0.3894, 0.6637], ["Dy", 0.1533, 0.3824, 0.4616], ["Dy", 0.2519, 0.7037, 0.5839], ["O", 0.0144, 0.4886, 0.3768], ["O", 0.8707, 0.6709, 0.6904], ["O", 0.0022, 0.8557, 0.8412], ["O", 0.5483, 0.8612, 0.6997], ["Dy", 0.2546, 0.2191, 0.8086], ["O", 0.3361, 0.0374, 0.7891], ["O", 0.1968, 0.422, 0.2278], ["Ga", 0.9003, 0.317, 0.0734], ["Dy", 0.8542, 0.9196, 0.9568], ["O", 0.8275, 0.3396, 0.9301], ["O", 0.446, 0.0324, 0.111], ["O", 0.6706, 0.6774, 0.5119], ["Ga", 0.6753, 0.2481, 0.254], ["O", 0.5674, 0.1854, 0.9897], ["Dy", 0.2235, 0.7513, 0.2295], ["O", 0.9401, 0.5829, 0.9311], ["O", 0.056, 0.2521, 0.8592], ["Dy", 0.5415, 0.9796, 0.2786], ["O", 0.5728, 0.5741, 0.3126], ["O", 0.2084, 0.0737, 0.4183], ["O", 0.3593, 0.6328, 0.4361], ["Ga", 0.0558, 0.499, 0.2198], ["Ga", 0.6687, 0.9507, 0.7575], ["Dy", 0.9378, 0.5849, 0.5357], ["Dy", 0.4436, 0.046, 0.6335], ["O", 0.167, 0.6211, 0.7774], ["O", 0.0609, 0.6524, 0.1791], ["O", 0.3935, 0.2228, 0.6665], ["Ga", 0.4621, 0.7079, 0.3315], ["O", 0.7594, 0.1851, 0.3842], ["Dy", 0.1649, 0.9461, 0.7422], ["Ga", 0.4435, 0.2158, 0.1013], ["O", 0.2972, 0.4321, 0.7705], ["O", 0.0201, 0.2507, 0.4377], ["O", 0.1416, 0.3202, 0.6477], ["Ga", 0.9322, 0.8162, 0.6984], ["O", 0.7296, 0.9485, 0.3916], ["O", 0.302, 0.1883, 0.2131], ["O", 0.8912, 0.7523, 0.4537], ["O", 0.1594, 0.0525, 0.914], ["Ga", 0.9212, 0.7344, 0.2066], ["Dy", 0.6966, 0.2171, 0.8318], ["O", 0.3709, 0.8599, 0.3078], ["O", 0.847, 0.2003, 0.6889], ["O", 0.328, 0.3177, 0.4299], ["O", 0.6308, 0.0907, 0.6742], ["O", 0.7916, 0.6632, 0.2698], ["Ga", 0.8776, 0.4693, 0.8387], ["O", 0.5315, 0.4368, 0.4987], ["Dy", 0.4184, 0.4545, 0.3294], ["Ga", 0.6538, 0.525, 0.4533], ["O", 0.6996, 0.4051, 0.2753], ["O", 0.2486, 0.575, 0.9932], ["Ga", 0.9984, 0.2502, 0.7086], ["O", 0.0639, 0.8294, 0.6067], ["O", 0.3056, 0.2527, 0.9986], ["O", 0.7988, 0.9082, 0.6676], ["Ga", 0.6949, 0.5507, 0.2048], ["Ga", 0.0746, 0.1124, 0.4977], ["O", 0.9335, 0.0569, 0.0509], ["O", 0.9621, 0.8757, 0.2662], ["Dy", 0.6834, 0.6985, 0.7012], ["O", 0.4926, 0.8954, 0.9336], ["Ga", 0.6071, 0.4871, 0.9153], ["O", 0.7979, 0.4661, 0.4886], ["O", 0.9555, 0.0143, 0.4547], ["O", 0.0571, 0.2566, 0.095], ["O", 0.0859, 0.1036, 0.6579], ["O", 0.1638, 0.8157, 0.4054], ["Ga", 0.2887, 0.9308, 0.4308], ["Dy", 0.7847, 0.0744, 0.542], ["Ga", 0.0081, 0.8603, 0.4334], ["Dy", 0.1045, 0.7071, 0.9483], ["O", 0.6913, 0.5581, 0.045], ["Dy", 0.8739, 0.351, 0.3555], ["O", 0.5808, 0.3687, 0.8088], ["Ga", 0.213, 0.2924, 0.1282], ["O", 0.7279, 0.5484, 0.8237], ["O", 0.4673, 0.5598, 0.9394], ["O", 0.5303, 0.1959, 0.2495], ["Ga", 0.7962, 0.6596, 0.958], ["Dy", 0.3112, 0.9601, 0.989], ["O", 0.3755, 0.6288, 0.2046], ["O", 0.1367, 0.5474, 0.5629], ["Ga", 0.3806, 0.5297, 0.0753], ["O", 0.879, 0.7635, 0.0562], ["O", 0.1934, 0.8345, 0.0715]]}, "structure_after_r2scan": {"lattice_angstrom": [[11.155, 0.154, -0.066], [0.154, 11.783, 0.104], [-0.066, 0.104, 11.287]], "sites_fractional": [["O", 0.3094, 0.8958, 0.5861], ["Ga", 0.3322, 0.5931, 0.8326], ["O", 0.9017, 0.4347, 0.1803], ["O", 0.4283, 0.3989, 0.1455], ["O", 0.4387, 0.0512, 0.4271], ["Ga", 0.3489, 0.1731, 0.3591], ["Ga", 0.1458, 0.4807, 0.7088], ["Ga", 0.5822, 0.0149, 0.0084], ["Ga", 0.0497, 0.1384, 0.9868], ["O", 0.2663, 0.8139, 0.8594], ["Ga", 0.4234, 0.8411, 0.8033], ["O", 0.4229, 0.6902, 0.7303], ["O", 0.6989, 0.9807, 0.1323], ["O", 0.7351, 0.7874, 0.8662], ["O", 0.9723, 0.448, 0.7079], ["O", 0.5994, 0.7967, 0.2955], ["Dy", 0.8503, 0.0381, 0.2444], ["O", 0.8031, 0.215, 0.1482], ["Ga", 0.731, 0.7868, 0.4008], ["O", 0.7149, 0.0262, 0.8917], ["Dy", 0.4593, 0.3714, 0.664], ["Dy", 0.156, 0.376, 0.4651], ["Dy", 0.2521, 0.7081, 0.5785], ["O", 0.004, 0.4771, 0.3874], ["O", 0.8552, 0.6764, 0.6879], ["O", 0.9998, 0.854, 0.8464], ["O", 0.553, 0.8764, 0.6988], ["Dy", 0.2526, 0.198, 0.8113], ["O", 0.3443, 0.0121, 0.7886], ["O", 0.1902, 0.4209, 0.235], ["Ga", 0.8955, 0.3203, 0.0733], ["Dy", 0.8558, 0.9148, 0.9744], ["O", 0.8251, 0.3494, 0.925], ["O", 0.4432, 0.031, 0.1098], ["O", 0.6553, 0.6917, 0.5161], ["Ga", 0.6719, 0.246, 0.2415], ["O", 0.5632, 0.1759, 0.9819], ["Dy", 0.2203, 0.7377, 0.243], ["O", 0.9416, 0.5835, 0.9297], ["O", 0.0516, 0.2408, 0.8595], ["Dy", 0.546, 0.9753, 0.2766], ["O", 0.5756, 0.575, 0.3125], ["O", 0.214, 0.0769, 0.4121], ["O", 0.3535, 0.6448, 0.4185], ["Ga", 0.0424, 0.4949, 0.2295], ["Ga", 0.6812, 0.9539, 0.7549], ["Dy", 0.9347, 0.5858, 0.5405], ["Dy", 0.4475, 0.0433, 0.6273], ["O", 0.1689, 0.6304, 0.7658], ["O", 0.0579, 0.644, 0.1946], ["O", 0.3894, 0.2103, 0.6735], ["Ga", 0.4695, 0.7103, 0.3161], ["O", 0.7632, 0.1824, 0.3743], ["Dy", 0.1598, 0.9398, 0.7442], ["Ga", 0.4368, 0.2013, 0.0945], ["O", 0.3136, 0.4553, 0.7515], ["O", 0.0178, 0.2507, 0.4511], ["O", 0.1501, 0.3234, 0.6578], ["Ga", 0.9263, 0.8104, 0.7037], ["O", 0.7241, 0.9509, 0.3966], ["O", 0.2952, 0.1874, 0.2063], ["O", 0.8899, 0.7547, 0.4575], ["O", 0.1671, 0.05, 0.9208], ["Ga", 0.9162, 0.7302, 0.2161], ["Dy", 0.7046, 0.2137, 0.8335], ["O", 0.3724, 0.8621, 0.2991], ["O", 0.8492, 0.2104, 0.6786], ["O", 0.3385, 0.314, 0.4265], ["O", 0.6349, 0.0962, 0.6734], ["O", 0.7995, 0.6454, 0.2837], ["Ga", 0.8787, 0.4762, 0.8343], ["O", 0.52, 0.4553, 0.5075], ["Dy", 0.415, 0.4634, 0.3287], ["Ga", 0.6429, 0.543, 0.4647], ["O", 0.6872, 0.3959, 0.2745], ["O", 0.2494, 0.5731, 0.9816], ["Ga", 0.0031, 0.2535, 0.7039], ["O", 0.063, 0.825, 0.6109], ["O", 0.303, 0.2596, 0.992], ["O", 0.8137, 0.9246, 0.6642], ["Ga", 0.7062, 0.5408, 0.2085], ["Ga", 0.0801, 0.111, 0.4968], ["O", 0.948, 0.0463, 0.0632], ["O", 0.9525, 0.8711, 0.2675], ["Dy", 0.6556, 0.7006, 0.7096], ["O", 0.4946, 0.8901, 0.9433], ["Ga", 0.6154, 0.4781, 0.9166], ["O", 0.7867, 0.4734, 0.5004], ["O", 0.9602, 0.0162, 0.4506], ["O", 0.0551, 0.2605, 0.0938], ["O", 0.0977, 0.1058, 0.66], ["O", 0.1645, 0.821, 0.4087], ["Ga", 0.2913, 0.933, 0.4245], ["Dy", 0.7864, 0.0791, 0.5405], ["Ga", 0.0048, 0.8624, 0.4377], ["Dy", 0.1053, 0.7038, 0.9468], ["O", 0.6945, 0.5543, 0.0465], ["Dy", 0.8591, 0.3526, 0.3753], ["O", 0.5876, 0.3627, 0.8116], ["Ga", 0.2147, 0.3038, 0.1262], ["O", 0.7235, 0.5515, 0.8206], ["O", 0.4742, 0.5568, 0.9327], ["O", 0.5261, 0.1891, 0.2454], ["Ga", 0.793, 0.6596, 0.9571], ["Dy", 0.3048, 0.9403, 0.0079], ["O", 0.3809, 0.6345, 0.1914], ["O", 0.1444, 0.5468, 0.5527], ["Ga", 0.3844, 0.5312, 0.0682], ["O", 0.8725, 0.7536, 0.0622], ["O", 0.1827, 0.8209, 0.0818]]}, "run_times": ["r²SCAN and HSE06 on the channel's crystal in our DFT code (4 atoms): 11 s on 16 vCPUs (Intel Xeon).", "melt, quench and vibrations of the glass with PET-MAD, 6 runs (110 atoms): 1,735 to 2,980 s each on 4 vCPUs (AMD EPYC).", "r²SCAN relaxation of the glass in our DFT code, 6 runs (110 atoms): 299 to 1,157 s each on 16 vCPUs (Intel Xeon).", "levels of the glass in our DFT code, once with HSE06 and twice with dielectric-dependent PBE0, 6 runs (110 atoms): 525 to 899 s each on 16 vCPUs (Intel Xeon).", "melt and quench of the insulator on the channel with PET-MAD, 10 runs (297 atoms): 724 to 2,977 s each on 16 vCPUs (AMD EPYC, Intel Xeon).", "r²SCAN relaxation of the stack in our DFT code, 10 runs (387 atoms): 393 to 1,155 s each on 16 vCPUs (Intel Xeon)."]}